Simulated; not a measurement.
{"formula": "AgPdInF6", "space_group": "P4_2nm", "property": "band gap and magnetic moments under pressure", "method": {"name": "r²SCAN, from cells of slightly less and more volume with the shape and atoms relaxed, at 0 K", "program": "dft", "known_error": "In our tests of r²SCAN on nine mostly stiff crystals without moments, the gap's dE/d ln V was on average 1.0 eV from the measured one and its dE/dP 7 meV per GPa, though a soft crystal's error per GPa can be many times that, and those tests say nothing of a magnet's slopes."}, "notes": ["The remaining notes are on the crystal's structure and ground state.", "r²SCAN can choose the wrong magnetic order, or give one to a crystal that really has none."], "caution": "Some of these results are doubtful; see the notes after them.", "structure": {"cell": {"a": 5.144, "c": 10.277}, "sites": [["Ag", "2a", 0, 0, 0], ["Pd", "2a", 0, 0, 0.331], ["In", "2a", 0, 0, 0.6668], ["F", "4c", 0.1777, 0.1777, 0.5052], ["F", "4c", 0.2021, 0.2021, 0.8112], ["F", "4c", 0.2142, 0.2142, 0.1801]], "relaxed_in": "r²SCAN", "starting_structure": "a calculated one from the Alexandria database"}, "values": {"gap_slope_with_pressure_meV_per_GPa": null, "gap_slope_with_log_volume_eV": null, "least_direct_gap_slope_with_log_volume_eV": null, "log_moment_slope_with_log_volume": null, "hydrostatic_bulk_modulus_GPa": null}, "ground_state": {"method": "r²SCAN", "program": "dft", "energy_above_hull_meV_per_atom": 41, "band_gap_eV": 1.33, "magnetic_order": "antiferromagnetic"}, "notes_on_the_results": {"notes": ["Under pressure the cell's shape doesn't follow smoothly, so the numbers that follow may be far off, and don't count as results. With 2% less and more volume (steps of 0.02 in ln V), and the shape and atoms relaxed, in the same magnetic order, the pressure changes by +0.43 and −1.57 GPa, which is a bulk modulus of 49.9 GPa. Each 1% of volume changes a by 0.45% and c by 0.09%. The r²SCAN gap changes by +1 meV when squeezed and by +18 meV when stretched. Those make no single slope. The squeezed side alone gives a dE/d ln V of −0.03 eV and the stretched side 0.90, and neither counts as a result. The least direct gap changes by +21 meV when squeezed and by +17 meV when stretched. Those make no single slope. The squeezed side alone gives a dE/d ln V of −1.05 eV and the stretched side 0.84, and neither counts as a result. The integral of the spin density's size, which is 0.23 μB per atom, changes by +0.27% when squeezed and by +0.08% when stretched, so d ln m/d ln V is −0.05.", "Its elastic constants didn't settle whether the structure is mechanically stable, and these results are for it with its symmetry kept.", "The remaining notes are on the crystal's structure and ground state.", "Without a U, the gap in r²SCAN of a compound with moments on an open d shell can be several times too narrow."]}, "run_times": {"this_property": ["r²SCAN relaxation in a fixed cell, 9 runs (36 atoms, 72 k-points, spin-polarised): from 94 s (2 steps) to 4.9 min (6 steps) on 16 vCPUs (Intel Xeon), summing to 30 min.", "r²SCAN single point with band energies, 3 runs (36 atoms, 72 k-points, bands at 18 k-points, spin-polarised): 81 s to 2.1 min each on 16 vCPUs (Intel Xeon), summing to 5.0 min.", "Together these used 9.3 vCPU-hours."]}}